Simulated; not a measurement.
{"title": "Ligand's removal by a hydrogen atom, on α-cristobalite SiO₂(101) with 4.9 single silanols per nm²: first ZnMe₂ binds at O–H and loses Me as CH₄; and in this step an H atom takes the grafted group's Me, as CH₄", "sort": "ligand's removal by a hydrogen atom", "process": "Steps of this sort occur in a plasma's half-cycle of atomic layer deposition. These molecules and this surface are one of many combinations that were calculated for comparison, and need not be a working process.", "equation": "O–ZnMe* + H → O–Zn* + CH₄", "notation": "A star marks what is bound to the surface. The atoms before a grafted atom count the surface's hydrogens that its ligands have taken, and it may be bonded to more. Me is methyl.", "surface": "α-cristobalite SiO₂(101) with 4.9 single silanols per nm², carrying the product of O–H* + ZnMe₂ → O–ZnMe* + CH₄. Its Zn atom is bonded to one O of the face's own", "molecules": ["ZnMe₂, dimethylzinc", "H, hydrogen atom", "CH₄, methane"], "series": [{"series": "on α-cristobalite SiO₂(101) with 4.9 single silanols per nm²: first ZnL₂ binds at O–H and loses L as HL; and in this step an H atom takes the grafted group's L, as HL", "what_changes": "the ligand L", "here": "Me"}], "method": {"slab": "The slab was cut from the bulk crystal, with two sheets of tetrahedra. Its lowest layers are held at the bulk's places, and their cut bonds are capped with H. Its top was annealed with the learned potential PET-MAD-S 1.6, and r²SCAN+rVV10 then chose among several forms. The cell has r²SCAN+rVV10's own lattice constants. For this record DFT relaxed all but the 40 held atoms of the slab's 116 (ZnSi₃₂CH₁₈O₆₄), in a periodic cell of 12.86 by 12.86 Å at 99° (1.63 nm²) that is 25 Å high.", "dft": "Plane-wave PAW DFT in our DFT code, with a cutoff of 540 eV (around which the plane waves fade out), the Γ point alone, Gaussian smearing of 0.01 eV and a dipole correction. Each gas is one molecule in a box, at the same cutoff. Structures were converged on r²SCAN+rVV10's own forces, to 0.03 eV/Å unless a doubt says otherwise, by our optimiser, in which a learned potential only chooses the next point. Each energy is then a single point with a search for lower electronic states, magnetic ones included. The values in HSE06-D3(BJ), rev-vdW-DF2, RPBE and ωB97M-V are such single points on r²SCAN+rVV10's structures, and not those methods' own minima or saddles. RPBE has no dispersion term, so can put a state that dispersion binds, as it does a large adsorbed molecule, far too high.", "search": "The radical was set down by rule at the most open site, and the path was sought in DFT from there. A wider search, with a learned potential, gave no path that DFT followed without other bonds changing. Each saddle has a negative curvature in DFT, and was followed down on both sides. Another path, or another reaction altogether, may exist.", "clusters": "A value “on a cluster” is the slab's in ωB97M-V, plus the named method's less ωB97M-V's on CH9O2SiZn, which is cut from each structure around the reacting atoms, with H on its 4 cut bonds. A gas is its own cluster. Those runs are our DFT code's, all-electron and scalar-relativistic, with the functionals in x2c-TZVPPall with added diffuse functions, and with no counterpoise correction. CCSD(T) is on restricted Hartree–Fock orbitals, with a frozen core and frozen natural orbitals, in x2c-TZVPPall, and MP2 adds the step to x2c-QZVPPall with diffuse functions, without extrapolating. Whatever the cluster leaves out, such as most of a molecule's binding by dispersion, stays the hybrid's. As a test of the cut, the change from r²SCAN+rVV10 to ωB97M-V in the barrier differs by 0.02 eV between cluster and slab, or 5% of that value.", "zero_point_terms": "They are harmonic, from the vibrations of 7 atoms at and around the reacting bonds, with all the others held. Each is for r²SCAN+rVV10's own states, and needn't suit a method whose value is between others.", "warnings": "The optimiser's points go through the program's interface for dynamics, which can warn of a trajectory's energy whenever the search jumps to an unrelated structure. A real change of electronic state at a given structure shows against its single point, and is then listed as a doubt."}, "known_errors": ["This sort of step hasn't been checked against measurements. Where 17 of our saddles' energies from the gas were set against experiments, mostly for small molecules on silicon and metals, r²SCAN+rVV10 was off by 0.38 eV on average (70% of their mean size), and too low in 16. On the same structures the error was 0.30 eV (55%) in rev-vdW-DF2, 0.28 eV (51%) in RPBE.", "On our structures, mostly of non-metals, VASP's single points repeated 133 of r²SCAN+rVV10's barriers to 0.008 eV on average (1% of their mean size), and 159 reaction energies to 0.012 eV (1%). A finer k-mesh moved such values by under 0.01 eV on average (under 1%), and by 0.17 eV at most.", "Energies are electronic ones, extrapolated to no smearing, with no zero-point, thermal or entropy terms and no spin–orbit coupling. They hold for this slab and coverage, and the slab's size wasn't varied for this case."], "reacting_bonds": {"site_and_mechanism": "at the ligand's C", "bonds_to_form": ["H117–C113"], "bonds_to_break": ["Zn112–C113"]}, "outcome": "One saddle was found on the path.", "values": [{"quantity": "barrier", "definition": "The energy of the saddle less that of the path's start. That minimum lies above the reactants apart in ωB97M-V, so there the rise from the gas is larger.", "eV": {"r²SCAN+rVV10": 0.39, "CCSD(T) on a cluster": 0.69, "HSE06-D3(BJ)": 0.5, "rev-vdW-DF2": 0.27, "RPBE": 0.41, "ωB97M-V": 0.64}, "agreement": "The slab's 4 methods with dispersion span 0.37 eV, or 95% of r²SCAN+rVV10's value.", "zero_point_term_to_add_eV": {"r²SCAN+rVV10": 0.07}}, {"quantity": "saddle's energy from the gas", "definition": "The energy of the saddle less that of the reactants apart. It's negative where the saddle lies below the gas's level.", "eV": {"r²SCAN+rVV10": 0.36, "CCSD(T) on a cluster": 0.69, "HSE06-D3(BJ)": 0.5, "rev-vdW-DF2": 0.24, "RPBE": 0.45, "ωB97M-V": 0.68}, "agreement": "The slab's 4 methods with dispersion agree on the sign, and span 0.44 eV, or 122% of r²SCAN+rVV10's value. RPBE, without dispersion, has the same sign as r²SCAN+rVV10.", "zero_point_term_to_add_eV": {"r²SCAN+rVV10": 0.08}}, {"quantity": "reverse barrier", "definition": "The energy of the saddle less that of the path's end.", "eV": {"r²SCAN+rVV10": 1.98, "CCSD(T) on a cluster": 2.22, "HSE06-D3(BJ)": 2.08, "rev-vdW-DF2": 1.94, "RPBE": 1.92, "ωB97M-V": 2.28}, "agreement": "The slab's 4 methods with dispersion span 0.34 eV, or 17% of r²SCAN+rVV10's value.", "zero_point_term_to_add_eV": {"r²SCAN+rVV10": -0.19}}, {"quantity": "largest rise", "definition": "Each method's own largest rise from one state to a later one, between the reactants and the products, among the states that it calculated. In r²SCAN+rVV10 it's from the path's start to the saddle.", "eV": {"r²SCAN+rVV10": 0.39, "CCSD(T) on a cluster": 0.69, "HSE06-D3(BJ)": 0.5, "rev-vdW-DF2": 0.27, "RPBE": 0.45, "ωB97M-V": 0.68}, "agreement": "The slab's 4 methods with dispersion span 0.41 eV, or 105% of r²SCAN+rVV10's value.", "zero_point_term_to_add_eV": {"r²SCAN+rVV10": 0.07}}, {"quantity": "adsorption energy", "definition": "The energy of the path's start less that of the reactants apart. It's negative where the gas binds, before it reacts. That state is only where the aimed path led.", "eV": null}, {"quantity": "reaction energy", "definition": "The energy of the products apart less that of the reactants apart. It's negative where the step releases energy. The surface after was relaxed from this path's end, and may not be in its lowest form.", "eV": {"r²SCAN+rVV10": -1.47, "CCSD(T) on a cluster": -1.36, "HSE06-D3(BJ)": -1.43, "rev-vdW-DF2": -1.58, "RPBE": -1.61, "ωB97M-V": -1.45}, "agreement": "The slab's 4 methods with dispersion agree on the sign, and span 0.15 eV, or 10% of r²SCAN+rVV10's value. RPBE, without dispersion, has the same sign as r²SCAN+rVV10.", "zero_point_term_to_add_eV": {"r²SCAN+rVV10": 0.23}}, {"quantity": "reaction energy before anything leaves", "definition": "The energy of the path's end less that of the reactants apart.", "eV": {"r²SCAN+rVV10": -1.62, "CCSD(T) on a cluster": -1.53, "HSE06-D3(BJ)": -1.58, "rev-vdW-DF2": -1.69, "RPBE": -1.47, "ωB97M-V": -1.59}, "agreement": "The slab's 4 methods with dispersion agree on the sign, and span 0.11 eV, or 7% of r²SCAN+rVV10's value. RPBE, without dispersion, has the same sign as r²SCAN+rVV10.", "zero_point_term_to_add_eV": {"r²SCAN+rVV10": 0.26}}, {"quantity": "desorption energy of what leaves", "definition": "The energy of the products apart less that of the path's end. It includes the surface's relaxation afterwards, and no barrier to it was searched for.", "eV": {"r²SCAN+rVV10": 0.15, "CCSD(T) on a cluster": 0.18, "HSE06-D3(BJ)": 0.15, "rev-vdW-DF2": 0.11, "RPBE": -0.14, "ωB97M-V": 0.14}, "agreement": "The slab's 4 methods with dispersion agree on the sign, and span 0.04 eV, or 27% of r²SCAN+rVV10's value. RPBE, without dispersion, has the opposite sign to r²SCAN+rVV10.", "zero_point_term_to_add_eV": {"r²SCAN+rVV10": -0.03}}], "rate_constants": {"about": "log₁₀ of rates in s⁻¹ over one saddle at one site, by harmonic transition-state theory. Each takes its method's energies, and r²SCAN+rVV10's quantum vibrations of the atoms that the zero-point terms cover, with those under 50 cm⁻¹ raised to that. The spread is that of the methods with dispersion. It isn't the whole error, since tunnelling, other paths, anharmonic motion and the other atoms' entropy are left out. None is given where a barrier is too low for the theory, or from a molecule that the method binds by under 3kT. They haven't been checked against measurements, and aren't rates of growth or etching.", "tables": [{"of": "From the gas over the saddle. It's for a free site and an ideal gas at 1 Torr, and holds while adsorbed molecules mostly desorb again. None is given where they would mostly fill the site.", "rates": [{"celsius": 100, "log10_per_second": {"r²SCAN+rVV10": -0.6, "CCSD(T) on a cluster": -5.0, "HSE06-D3(BJ)": -2.4, "rev-vdW-DF2": 1.0, "RPBE": -1.8, "ωB97M-V": -5.0}, "spread_in_decades": 6.0}, {"celsius": 200, "log10_per_second": {"r²SCAN+rVV10": 0.6, "CCSD(T) on a cluster": -2.9, "HSE06-D3(BJ)": -0.9, "rev-vdW-DF2": 1.9, "RPBE": -0.4, "ωB97M-V": -2.8}, "spread_in_decades": 4.8}, {"celsius": 300, "log10_per_second": {"r²SCAN+rVV10": 1.4, "CCSD(T) on a cluster": -1.5, "HSE06-D3(BJ)": 0.2, "rev-vdW-DF2": 2.4, "RPBE": 0.6, "ωB97M-V": -1.5}, "spread_in_decades": 3.9}, {"celsius": 400, "log10_per_second": {"r²SCAN+rVV10": 1.9, "CCSD(T) on a cluster": -0.5, "HSE06-D3(BJ)": 0.9, "rev-vdW-DF2": 2.8, "RPBE": 1.2, "ωB97M-V": -0.5}, "spread_in_decades": 3.3}]}, {"of": "Backwards from the path's end over the saddle. The molecule can desorb instead, so this doesn't rank gases by how readily they react.", "rates": [{"celsius": 100, "log10_per_second": {"r²SCAN+rVV10": -12.7, "CCSD(T) on a cluster": -16.0, "HSE06-D3(BJ)": -14.1, "rev-vdW-DF2": null, "RPBE": null, "ωB97M-V": -16.7}}, {"celsius": 200, "log10_per_second": {"r²SCAN+rVV10": null, "CCSD(T) on a cluster": -10.2, "HSE06-D3(BJ)": null, "rev-vdW-DF2": null, "RPBE": null, "ωB97M-V": null}}]}]}, "notes": ["A separate search over sites and conformers found no product of this equation alone that lies more than 0.05 eV below this path's."], "states": {"about": "All of these are r²SCAN+rVV10's, unless a key names another method. An atom's number is its place in the cell, and a bonded neighbour is any atom within about 1.3 times the sum of the covalent radii, which at a saddle can be a mere contact. Energies count from the surface before the step, with any arriving gas far away. An imaginary wavenumber is from DFT's curvature along a direction that the optimiser's model gave, so its size is a lower limit. Stiff vibrations are the harmonic ones above 1300 cm⁻¹, of the atoms around the reacting bonds alone. Atoms' moments are Hirshfeld's. A slab's gap and edges are those of the whole thin slab at its k-points, surface states and underside included, so they aren't the material's own. Where a molecule has no bound empty level, its LUMO is a state of its box. The dipole is the whole cell's, and is positive where its positive end is on top.", "in_order": [{"state": "the surface before the step", "is": "a minimum", "lengths_Å": {"Zn112–C113": 1.9}, "stiff_vibrations_per_cm": [1455, 1460, 3032, 3110, 3122], "bonded_neighbours_Å": {"Zn112": "O98 1.82, C113 1.90", "C113": "H114 1.09, H115 1.09, H116 1.09, Zn112 1.90"}, "bader_charges_e": {"Zn112": 1.04, "C113": -0.34}, "gap_eV": {"r²SCAN+rVV10": 5.63, "HSE06-D3(BJ)": 6.39}, "band_edges_from_the_vacuum_eV": {"r²SCAN+rVV10": {"highest_filled": -7.16, "lowest_empty": -1.53}, "HSE06-D3(BJ)": {"highest_filled": -7.76, "lowest_empty": -1.37}}, "dipole_e_Å": 0.07}, {"state": "the arriving gas", "is": "an atom of H", "bonded_neighbours_Å": {"H117": "none"}, "bader_charges_e": {"H117": 0.0}, "moments_muB": {"molecule": 1.0, "H117": 1.0}}, {"state": "the path's start", "is": "a minimum", "energy_eV": -0.03, "lengths_Å": {"H117–C113": 2.83, "Zn112–C113": 1.9}, "stiff_vibrations_per_cm": [1450, 1454, 3023, 3108, 3123], "bonded_neighbours_Å": {"Zn112": "O98 1.82, C113 1.90", "C113": "H114 1.09, H115 1.09, H116 1.09, Zn112 1.90", "H117": "none"}, "bader_charges_e": {"Zn112": 1.05, "C113": -0.34, "H117": -0.01}, "moments_muB": {"cell": 1.0, "H117": 0.93}, "gap_eV": {"r²SCAN+rVV10": 4.37, "HSE06-D3(BJ)": 5.99}, "dipole_e_Å": 0.03}, {"state": "the saddle", "is": "a saddle", "energy_eV": 0.36, "lengths_Å": {"H117–C113": 1.6, "Zn112–C113": 2.06}, "angles_deg": {"Zn112–C113–H117": 172}, "imaginary_wavenumber_per_cm": 1094, "stiff_vibrations_per_cm": [1391, 1393, 3055, 3213, 3245], "bonded_neighbours_Å": {"Zn112": "O98 1.85, C113 2.06", "C113": "H114 1.08, H115 1.08, H116 1.09, Zn112 2.06", "H117": "none"}, "bader_charges_e": {"Zn112": 0.92, "C113": -0.34, "H117": -0.07}, "moments_muB": {"cell": 1.0, "H117": 0.52, "Zn112": 0.27}, "gap_eV": {"r²SCAN+rVV10": 1.97, "HSE06-D3(BJ)": 2.33}, "dipole_e_Å": 0.01}, {"state": "the path's end", "is": "a minimum", "energy_eV": -1.62, "lengths_Å": {"H117–C113": 1.09, "Zn112–C113": 3.34}, "bonded_neighbours_Å": {"Zn112": "O98 1.88, O104 2.25", "C113": "H115 1.09, H117 1.09, H114 1.09, H116 1.09", "H117": "C113 1.09"}, "bader_charges_e": {"Zn112": 0.73, "C113": -0.01, "H117": 0.01}, "moments_muB": {"cell": 1.0, "Zn112": 0.77}, "gap_eV": {"r²SCAN+rVV10": 1.84, "HSE06-D3(BJ)": 2.27}, "dipole_e_Å": 0.01}, {"state": "the surface after the step", "is": "a minimum", "bonded_neighbours_Å": {"Zn112": "O98 1.88, O104 2.24"}, "bader_charges_e": {"Zn112": 0.72}, "moments_muB": {"cell": 1.0, "Zn112": 0.81}, "gap_eV": {"r²SCAN+rVV10": 1.86, "HSE06-D3(BJ)": 2.3}, "band_edges_from_the_vacuum_eV": {"r²SCAN+rVV10": {"highest_filled": -5.31, "lowest_empty": -3.45}, "HSE06-D3(BJ)": {"highest_filled": -5.46, "lowest_empty": -3.17}}, "dipole_e_Å": 0.03}, {"state": "the leaving gas", "is": "a molecule of CH₄", "lengths_Å": {"H117–C113": 1.09}, "bonded_neighbours_Å": {"C113": "H116 1.09, H114 1.09, H117 1.09, H115 1.09", "H117": "C113 1.09"}, "bader_charges_e": {"C113": 0.02, "H117": -0.01}, "homo_lumo_gap_eV": {"r²SCAN+rVV10": 9.74, "HSE06-D3(BJ)": 10.18}}]}, "structures": {"about": "Positions in Å of the reacting groups and the atoms that hold them, with the vacuum along +z. The slab is periodic in its plane, so two bonded atoms may be printed a cell apart. The minima and saddles are r²SCAN+rVV10's.", "the path's start": "O98 1.47 11.43 13.80; O104 4.69 11.64 14.19; Zn112 2.61 10.77 15.05; C113 3.40 9.94 16.57; H114 2.65 9.55 17.26; H115 4.03 10.65 17.11; H116 4.02 9.11 16.23; H117 4.94 8.47 18.44", "the saddle": "O98 1.43 11.46 13.79; O104 4.71 11.62 14.18; Zn112 2.61 10.80 15.06; C113 3.57 9.65 16.47; H114 2.74 9.33 17.09; H115 4.22 10.42 16.88; H116 3.95 8.97 15.72; H117 4.43 8.67 17.40", "the path's end": "O98 1.40 11.50 13.78; O104 4.70 11.58 14.16; Zn112 2.69 11.25 15.12; C113 1.89 8.06 15.73; H114 1.07 8.66 15.32; H115 2.10 8.38 16.75; H116 2.78 8.17 15.11; H117 1.59 7.01 15.72"}, "run_times": ["search for the lowest product with the learned potential PET-MAD and D3(BJ), 2 runs (117 to 121 atoms): 296 to 305 s each on 16 vCPUs (AMD EPYC, Intel Xeon).", "first guesses at the step's saddles with the learned potential PET-MAD and D3(BJ) (121 atoms): 556 s on 16 vCPUs (AMD EPYC).", "relaxations with a learned potential, and not DFT (116 atoms): 41 s on one shared H100.", "checks of the proposed structures with the learned potential PET-MAD and D3(BJ) (121 atoms): 78 s on 8 vCPUs (AMD EPYC).", "r²SCAN+rVV10 relaxation in our DFT code, with the learned potential PET-MAD choosing the steps, 11 runs (112 to 117 atoms): 32 to 685 s each on 16 vCPUs (AMD EPYC, Intel Xeon).", "r²SCAN+rVV10 single point in our DFT code, with a search for lower electronic states, 14 runs (112 to 117 atoms): 43 to 243 s each on 16 vCPUs (AMD EPYC, Intel Xeon, Intel Xeon 6975P-C).", "r²SCAN+rVV10 relaxation of a molecule in our DFT code, with the learned potential PET-MAD choosing the steps, 4 runs (1 to 9 atoms): 14 to 27 s each on 8 vCPUs (AMD EPYC).", "r²SCAN+rVV10 single point of a molecule in our DFT code, with a search for lower electronic states, 4 runs (1 to 9 atoms): 15 to 27 s each on 8 vCPUs (AMD EPYC).", "search for the step's paths with the learned potential PET-MAD and D3(BJ) (117 atoms): 2,272 s on 16 vCPUs (Intel Xeon).", "r²SCAN+rVV10 search for saddles and their ends in our DFT code, with the learned potential PET-MAD choosing the steps, 2 runs (117 atoms): 1,781 to 6,553 s each on 16 vCPUs (AMD EPYC).", "rev-vdW-DF2 single point in our DFT code, with a search for lower electronic states, 4 runs (112 to 117 atoms): 37 to 168 s each on 16 vCPUs (AMD EPYC, Intel Xeon).", "RPBE single point in our DFT code, with a search for lower electronic states, 4 runs (112 to 117 atoms): 34 to 108 s each on 16 vCPUs (AMD EPYC, Intel Xeon, Intel Xeon 6975P-C).", "HSE06-D3(BJ) single point in our DFT code, with a search for lower electronic states, 4 runs (112 to 117 atoms): 13 to 15 s each on one H100.", "ωB97M-V single point in our DFT code, with a search for lower electronic states, 4 runs (112 to 117 atoms): 28 to 32 s each on one H100.", "rev-vdW-DF2 single point of a molecule in our DFT code, with a search for lower electronic states, 2 runs (1 to 5 atoms): 17 to 18 s each on 8 vCPUs (AMD EPYC, Intel Xeon).", "RPBE single point of a molecule in our DFT code, with a search for lower electronic states, 2 runs (1 to 5 atoms): 10 s each on 8 vCPUs (AMD EPYC, Intel Xeon).", "HSE06-D3(BJ) single point of a molecule in our DFT code, with a search for lower electronic states, 2 runs (1 to 5 atoms): 9 to 18 s each on 8 vCPUs (AMD EPYC, Intel Xeon).", "ωB97M-V single point of a molecule in our DFT code, with a search for lower electronic states, 2 runs (1 to 5 atoms): 31 to 36 s each on 8 vCPUs (AMD EPYC).", "r²SCAN+rVV10 force constants by finite differences in our DFT code, 7 runs (112 to 117 atoms): 356 to 1,722 s each on 16 vCPUs (AMD EPYC, AMD EPYC 9755, Intel Xeon).", "r²SCAN+rVV10 force constants by finite differences in our DFT code, 2 runs (1 to 5 atoms): 34 to 84 s each on 8 vCPUs (AMD EPYC, Intel Xeon).", "rev-vdW-DF2 single points on 4 structures in our DFT code, with a search for lower electronic states (117 atoms): 605 s on 16 vCPUs (Intel Xeon).", "RPBE single points on 4 structures in our DFT code, with a search for lower electronic states (117 atoms): 450 s on 16 vCPUs (Intel Xeon).", "HSE06-D3(BJ) single points on 4 structures in our DFT code, with a search for lower electronic states (117 atoms): 86 s on one H100.", "ωB97M-V single points on 4 structures in our DFT code, with a search for lower electronic states (117 atoms): 549 s on one H100.", "single points of a molecule or a capped cluster in HSE06-D3(BJ), ωB97M-V, r²SCAN+rVV10, in a triple-zeta basis, in our DFT code, 7 runs (1 to 14 atoms): 3 to 17 s each on 8 vCPUs (AMD EPYC, AMD EPYC 9755, Intel Xeon).", "CCSD(T) of a molecule or a capped cluster in a triple-zeta basis, with MP2 in a quadruple-zeta one, in our DFT code, 4 runs (13 to 14 atoms): 20 to 470 s each on 16 vCPUs (AMD EPYC, Intel Xeon).", "CCSD(T) of a molecule or a capped cluster in a triple-zeta basis, with MP2 in a quadruple-zeta one, in our DFT code, 3 runs (1 to 9 atoms): 2 to 223 s each on 8 vCPUs (AMD EPYC, Intel Xeon)."]}